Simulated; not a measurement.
{"property": "core-level binding energies and their shifts (XPS)", "surface": "bare diamond(100), with symmetric dimers (2×1)", "species": "The face's own top atoms, with nothing added.", "structure_from": "r²SCAN+rVV10 in our DFT code relaxed it.", "series": ["Core levels of the bare (100) faces of group IV, changing the crystal"], "slab": "The slab was cut from the bulk crystal, with 8 atomic layers and a back of H-ended dimers. The lowest 3 layers and their H are held. Here its cell has 128 C and 16 H in all, on 1.01 nm².", "definition": "A binding energy is the energy that takes one electron out of that atom's core shell, with the other electrons relaxed and the nuclei held, as in the main line of an X-ray photoelectron spectrum (XPS). It counts from the clean face's vacuum level, with the substrate's own lines held where they are on the clean face, as spectra are aligned in practice. A measured spectrum counts from the sample's Fermi level, and so lies several eV lower, so it's the distances between the lines here, the substrate's included, that compare with one. A shift is this line less the other, so that a positive one is a higher binding energy. Its initial-state part is the change in the depth of the shell's Kohn–Sham level without a hole, and its final-state part is the rest, which is negative where the hole is better screened. Satellites, multiplets and vibrations are left out.", "method": "Plane-wave PAW DFT in VASP 6.6.1, in r²SCAN, HSE06 and PBEsol, all on that one structure, with a cutoff of 450 eV, real-space projectors, Gaussian smearing of 0.05 eV, a shifted 2×2 mesh, and the Coulomb kernel cut off across the vacuum. The PAW files are C and H. Each energy is the difference of two self-consistent total energies, with and without the hole (ΔSCF). The hole is spherical and has no spin, and the rest of the core is frozen. The runs have no spin. The electron leaves the slab. Our own classical correction turns the thin slab, with a hole in every cell, into a thick solid with one hole. It treats the hole as a charge in a layered dielectric (after Komsa and Pasquarello, Phys. Rev. Lett. 110, 095505, 2013), whose permittivity is the slab's own answer to a field in r²SCAN. With a hole the bands' fillings are held, with few or no empty bands, so VASP's warnings of too few bands and of their order are expected. The energy is minimised until a step gains under 3 meV, or for at most 16 steps (twice, if those still gain over 30), in PBEsol from the ground state's orbitals, and then in each other functional from the last one's. That aims at the state which grows out of the ground state, though where the hole pulls an empty level down, electrons can drift into it. HSE06 took one point of that mesh, plus r²SCAN's change from there to the whole mesh. Charges are Bader's, from critic2, and count the hole's own. They're only a rough guide to a shift, since a hole makes its atom's basin swell, and the border between two atoms of one element moves easily. A bond here is a distance within about 0.4 Å of the sum of two covalent radii.", "scale": "The calculation gives only differences, so each functional is made to match one measured line of each element, which no shift depends on: C 1s at 290.84 eV in CH4 gas (as given by Wang and Chong, 2025).", "known_errors": "Our lab check was on bare and ended faces of Si, Ge, diamond and SiC, small organic molecules on Si and Ge, and bare III–V faces. r²SCAN missed 31 measured shifts between two lines of one element in one sample by 0.12 eV on average, or 25% of their mean size (HSE06 by 0.12 eV and PBEsol by 0.14 eV), and by 0.6 at most, and had the right sign in 24 of the 25 of 0.2 eV or more. It missed 6 distances between lines of unlike elements by 0.17 eV on average, or 0.06% (HSE06 by 0.16 eV and PBEsol by 0.24 eV), and by 0.3 at most. In a change of those from one species or surface to another it missed by 0.23 eV, or 25% of the changes' mean size. That met our own marks. On the molecules by which we chose the PAW files, r²SCAN's shifts differed on average from those of all-electron PySCF, whose whole core relaxes, by 0.05 eV for C (1%; 10 molecules; 0.03 eV in the final-state part alone). In tests on a few insulators and semiconductors, a line moved by 0.03 eV on average and 0.16 at most with the holes twice as far apart, at the same coverage (21 holes, in PBEsol); by 0.03 eV on average and 0.10 at most with a thicker slab (9 holes, in PBEsol); by 0.01 eV on average and 0.08 at most with a finer k-mesh (15 holes, in PBEsol); by 0.03 eV on average and 0.13 at most with a cutoff of 600 eV and exact projectors (9 holes, in r²SCAN). A line also depends on its structure: bonds 0.02 Å shorter moved one molecule's Hf 4f by 0.22 eV.", "substrate": {"about": "Its own lines are of a hole on one atom near the clean slab's middle, which is only 3 Å under its outermost atoms, moved by their initial-state shifts to the mean of that element's atoms there.", "binding_energy_eV": {"C 1s": {"r²SCAN": 290.95, "HSE06": 291.0, "PBEsol": 291.06}}, "standard_deviation_of_those_atoms'_levels_in_r²SCAN_eV": {"C": 0.3}, "electronic_permittivity_in_the_slab's_middle_in_r²SCAN": 6.2}, "lines": [{"line": "C 1s", "atom": "C1", "which_is": "C bonded to 3 C", "atoms_like_it_with_itself": 16, "bond_lengths_ang": {"C": [1.37, 1.51, 1.51]}, "height_over_the_clean_face's_outermost_heavy_atom_ang": 0.0, "doubt": "Its energy was slow to settle, probably as electrons drifted into a level that the hole pulls down. So every functional's value may include some or all of that transfer, and a measured line may be split, or lie higher. ", "binding_energy_eV": {"r²SCAN": 289.79, "HSE06": 289.89, "PBEsol": 289.94}, "shifts": [{"from": "the substrate's own line", "eV": {"r²SCAN": -1.16, "HSE06": -1.11, "PBEsol": -1.12}, "initial-state_part_in_r²SCAN_eV": -0.77, "final-state_part_in_r²SCAN_eV": -0.39}], "in_r²SCAN": {"bader_charge_without_and_with_the_hole_e": [-0.03, -1.04], "correction_for_the_hole's_images_already_included_eV": 2.34}}, {"line": "C 1s", "atom": "C2", "which_is": "C bonded to 4 C", "atoms_like_it_with_itself": 16, "bond_lengths_ang": {"C": [1.51, 1.51, 1.56, 1.57]}, "height_over_the_clean_face's_outermost_heavy_atom_ang": -0.7, "binding_energy_eV": {"r²SCAN": 290.9, "HSE06": 290.99, "PBEsol": 291.0}, "shifts": [{"from": "the substrate's own line", "eV": {"r²SCAN": -0.05, "HSE06": -0.01, "PBEsol": -0.06}, "initial-state_part_in_r²SCAN_eV": -0.06, "final-state_part_in_r²SCAN_eV": 0.01}], "in_r²SCAN": {"bader_charge_without_and_with_the_hole_e": [0.04, -0.99], "range_of_the_like_atoms'_initial-state_shifts_from_this_one_eV": [0.0, 0.07], "correction_for_the_hole's_images_already_included_eV": 2.3}}, {"line": "C 1s", "atom": "C3", "which_is": "C bonded to 4 C", "atoms_like_it_with_itself": 8, "bond_lengths_ang": {"C": [1.51, 1.51, 1.57, 1.59]}, "height_over_the_clean_face's_outermost_heavy_atom_ang": -1.7, "binding_energy_eV": {"r²SCAN": 290.5, "HSE06": 290.6, "PBEsol": 290.66}, "why_no_shift": "In this thin slab it's one of the atoms that set the substrate's own line.", "in_r²SCAN": {"bader_charge_without_and_with_the_hole_e": [0.03, -0.93], "correction_for_the_hole's_images_already_included_eV": 2.27}}, {"line": "C 1s", "atom": "C4", "which_is": "C bonded to 4 C", "atoms_like_it_with_itself": 8, "bond_lengths_ang": {"C": [1.56, 1.57, 1.57, 1.57]}, "height_over_the_clean_face's_outermost_heavy_atom_ang": -1.5, "binding_energy_eV": {"r²SCAN": 291.21, "HSE06": 291.31, "PBEsol": 291.31}, "why_no_shift": "In this thin slab it's one of the atoms that set the substrate's own line.", "in_r²SCAN": {"bader_charge_without_and_with_the_hole_e": [0.0, -0.9], "correction_for_the_hole's_images_already_included_eV": 2.25}}], "agreement_of_the_functionals": {"shifts_whose_sign_they_agree_on": 1, "shifts_whose_sign_they_disagree_on": 0, "other_shifts_within_0.1_eV_of_zero_in_one_or_more": 1, "their_mean_span": "0.05 eV, or 8% of the shifts' mean size"}, "structure": {"about": "In Å, with z along the outward normal. The atoms with lines are numbered, and the slab's nearest atoms follow.", "cell_ang": [[10.062, 0.0, 0.0], [0.0, 10.062, 0.0], [0.0, 0.0, 18.0]], "atoms": ["C1 0.00 0.00 0.00", "C2 3.77 0.48 -0.67", "C3 -1.26 -0.66 -1.75", "C4 -1.26 1.82 -1.48", "C 0.00 -1.37 -0.02", "C -2.51 -0.66 -2.59", "C 0.00 -0.66 -2.59", "C -1.26 0.48 -0.67", "C 1.26 0.48 -0.67", "C 5.03 0.00 0.00", "C 2.51 0.00 0.00", "C 3.77 1.82 -1.48", "C -2.51 1.82 -2.43", "C 0.00 1.82 -2.43", "C 3.77 -0.66 -1.75", "C -1.26 3.18 -0.70", "C -1.26 -1.85 -0.70", "C 1.26 -0.66 -1.75", "C -2.51 0.00 0.00", "C -2.51 -1.37 -0.02", "C 3.77 -1.85 -0.70", "C 1.26 -1.85 -0.70", "C 5.03 -1.37 -0.02", "C 2.51 -1.37 -0.02", "C -2.51 -1.97 -3.35", "C 0.00 -1.97 -3.35", "C -2.51 0.60 -3.46", "C 0.00 0.60 -3.46"]}, "run_times": ["the ground state of a slab in VASP, in PBEsol and then r²SCAN, with its answer to a field (144 atoms): 395 s on 16 vCPUs (AMD EPYC).", "the ground state of a slab in VASP, in PBEsol and then r²SCAN and then HSE06 (144 atoms): 868 s on 16 vCPUs (AMD EPYC).", "a core hole of a slab in VASP, in PBEsol and then r²SCAN, 5 runs (144 atoms): 174 to 451 s each on 16 vCPUs (AMD EPYC, Intel Xeon).", "a core hole of a slab in VASP, in PBEsol and then r²SCAN and then HSE06, 5 runs (144 atoms): 577 to 871 s each on 16 vCPUs (AMD EPYC, Intel Xeon)."]}